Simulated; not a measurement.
{"formula": "V6Cr5Ru", "space_group": "Immm", "property": "magnetic ground state among collinear orders", "method": {"name": "r²SCAN", "program": "dft", "known_error": "On metals of V to Ni other than oxides and halides in our tests, it told rightly whether a magnet has a net moment or is an antiferromagnet in 82 of 96, made strong magnets' net moments 14% too large on average, and gave moments to 13 of 22 that have no magnetic order. Its competing phases and elements may have used any of our builds. Put on one zero, their energies agreed within 0.13 meV per atom in nine of ten, but about one magnetic run in fifty ended in another state."}, "notes": ["The moments are spins alone, and a site's is that within a sphere whose radius is about 0.4 of its atom's shortest bond.", "A label such as V1 counts that element's sites, in the structure's order.", "Moments that are too large can reverse the polarisation's sign, as they do in iron.", "r²SCAN puts the magnetic metals Cr, Fe and Co too low in energy beside many of their compounds, so one that has been made can seem unstable, most of all where that element is among its competing phases.", "In our tests r²SCAN made most magnetic metals' net moments too large, a few by over half. A weak moment can be several times too large, and even a large one may not be real."], "caution": "Some of these results are doubtful; see the notes after them.", "structure": {"cell": {"a": 4.176, "b": 5.904, "c": 12.484}, "sites": [["V", "4g", 0, 0.2463, 0], ["V", "8l", 0, 0.2515, 0.3321], ["Cr", "2b", 0, 0.5, 0.5], ["Cr", "4i", 0, 0, 0.1662], ["Cr", "4j", 0.5, 0, 0.3324], ["Ru", "2c", 0.5, 0.5, 0]], "relaxed_in": "r²SCAN", "starting_structure": "a calculated one from the Alexandria database"}, "values": {"magnetic_order": "ferrimagnetic", "kind_of_order_is_decided_in_this_method": true, "net_moment_μB_per_formula_unit": 2.53, "magnetisation_T": 0.19, "site_moments_μB": {"V1": -0.97, "V2": -0.99, "Cr1": 1.69, "Cr2": 1.62, "Cr3": 1.71, "Ru": 0.41}, "spin_polarisation_at_fermi_level_percent": -64, "list_of_orders": [{"order": "the ground state's order (spins opposed in all of the Cr3–V2 pairs at 2.52 Å and all of the Cr2–V1 pairs at 2.53 Å)", "energy_meV_per_magnetic_atom": 0}, {"order": "spins opposed in none of the Cr3–V2 pairs at 2.52 Å and all of the Cr2–V1 pairs at 2.53 Å (0.4 to 0.8 μB on V and 0.9 to 1.4 μB on Cr)", "energy_meV_per_magnetic_atom": 31}, {"order": "no moments", "energy_meV_per_magnetic_atom": 41}]}, "ground_state": {"method": "r²SCAN", "program": "dft", "energy_above_hull_meV_per_atom": 32}, "notes_on_the_results": {"notes": ["By their coarse meshes of k-points, the list's energies can be several meV off.", "The polarisation is averaged over about 0.1 eV, and is negative since it favours the minority spin.", "Spins are opposed in all of the Cr3–V2 pairs at 2.52 Å and in all of the Cr2–V1 pairs at 2.53 Å.", "This is the lowest state found from 89 collinear starts. The list's distances and energies, per V or Cr atom, are from rougher runs with fewer k-points, on the structure relaxed from parallel spins. Some spins of a parallel start turned over by themselves, so there is no relaxed parallel state to compare with."]}}